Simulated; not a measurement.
{"formula": "RbCoVF6", "space_group": "C2/c", "property": "magnetic ground state among collinear orders", "method": {"name": "r²SCAN+U (U = 2.3 eV on Co and 1 eV on V)", "program": "dft", "known_error": "On oxides and halides with a U in our tests, it told rightly whether a magnet has a net moment or is an antiferromagnet in 158 of 184, missed measured ordered moments by 0.3 μB on average, and gave an order to 10 of 11 that really have none. Its competing phases and elements may have used any of our builds. Put on one zero, their energies agreed within 0.13 meV per atom in nine of ten, but about one magnetic run in fifty ended in another state."}, "notes": ["The moments are spins alone, and a site's is that within a sphere whose radius is about 0.4 of its atom's shortest bond.", "A label such as F1 counts that element's sites, in the structure's order.", "In our tests on five chlorides and bromides, the gap in r²SCAN with a U was up to 1.5 eV too narrow. We have tested no fluoride, whose gap may be several eV too narrow.", "With a U, an order of the d orbitals can distort a crystal far more than it really does."], "caution": "Some of these results are doubtful; see the notes after them.", "values": {"magnetic_order": "ferrimagnetic", "kind_of_order_is_decided_in_this_method": true, "net_moment_μB_per_formula_unit": 1.0, "magnetisation_T": 0.083, "site_moments_μB": {"Co": 2.63, "V": -1.52, "F1": 0.06, "F2": -0.03}, "list_of_orders": [{"order": "the ground state's order (spins opposed in none of the Co–Co pairs at 3.62 Å, all of the Co–V pairs at 3.67 Å, none of the V–V pairs at 3.72 Å and all of the Co–V pairs at 6.29 Å)", "energy_meV_per_magnetic_atom": -8.5}, {"order": "spins opposed in half of the Co–Co pairs at 3.62 Å, 3/4 of the Co–V pairs at 3.67 Å, half of the V–V pairs at 3.72 Å and half of the Co–V pairs at 6.29 Å", "energy_meV_per_magnetic_atom": -7.4}, {"order": "spins opposed in half of the Co–Co pairs at 3.62 Å, 3/4 of the Co–V pairs at 3.67 Å, half of the V–V pairs at 3.72 Å and none of the Co–V pairs at 6.29 Å", "energy_meV_per_magnetic_atom": -6.9}, {"order": "spins opposed in all of the Co–Co pairs at 3.62 Å, half of the Co–V pairs at 3.67 Å, all of the V–V pairs at 3.72 Å and none of the Co–V pairs at 6.29 Å", "energy_meV_per_magnetic_atom": -6.5}, {"order": "parallel spins", "energy_meV_per_magnetic_atom": 0}]}, "structure": {"cell": {"a": 10.358, "b": 10.367, "c": 7.229, "beta": 133.98}, "sites": [["Rb", "4e", 0, 0.3631, 0.25], ["Co", "4a", 0, 0, 0], ["V", "4c", 0.25, 0.25, 0], ["F", "4e", 0, 0.0805, 0.25], ["F", "4e", 0, 0.6845, 0.25], ["F", "8f", 0.2021, 0.1287, 0.1453], ["F", "8f", 0.2039, 0.1244, 0.7668]], "relaxed_in": "r²SCAN+U (U = 2.3 eV on Co and 1 eV on V)", "starting_structure": "a guess, made by putting other elements into a known structure and scaling its cell"}, "ground_state": {"method": "r²SCAN+U", "program": "dft", "energy_above_hull_meV_per_atom": 15}, "notes_on_the_results": {"notes": ["By their coarse meshes of k-points, the list's energies can be several meV off.", "The crystal's structure is within 0.1 Å of space group Imma.", "The crystal's relaxation began in space group Imma with 18 atoms in the primitive cell, and didn't keep that symmetry.", "The crystal lies 15 meV per atom above another structure of this formula, one built by analogy with a form of RbCuVF₆, in space group Pnma.", "Spins are parallel out to 3.61 Å, and opposed in all of the Co–V pairs at 3.67 Å and in none of the V–V pairs at 3.73 Å.", "This is the lowest state found from 15 collinear starts. The list's distances and energies, per Co or V atom, are from rougher runs with fewer k-points, on the structure relaxed from parallel spins. With the two compared states relaxed and with the full k-points, this state lies 8.9 meV per Co or V atom below parallel spins. The list leaves out further states, from −5.9 up.", "The electrons with a U may settle in several states, and this is the lowest that a search found in this cell. The orbitals with a U have less symmetry than the starting structure, and the atoms were free to follow."]}}